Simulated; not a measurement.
{"formula": "LiBiGe2O6", "space_group": "C2/c", "property": "electric field gradients and quadrupole couplings", "method": {"name": "r²SCAN", "program": "dft", "known_error": "In our tests on 74 crystals, 83 quadrupole couplings of various elements lay typically 10% from the measured ones, and within 25% four times in five, though small ones can be far off."}, "notes": ["The gradients are for atoms at rest. Vzz is the tensor's principal value of largest size. A coupling is the size of eQVzz/h, for the isotope's tabulated quadrupole moment Q (Stone, IAEA, INDC(NDS)-0833, 2021, and for Bi arXiv:2503.19488). A site's number counts its element's sites in the structure's order. The gradients are calculated with harder PAW data than usual, which can change the gradients at elements other than Bi by about a tenth.", "Spin–orbit coupling is left out, which can move the gradients at and beside Bi. In our tests it moved some heavy elements' by next to nothing, and Bi's in Bi₂Se₃ by over half.", "The remaining notes are on the crystal's structure and ground state.", "With spin–orbit coupling a gap in r²SCAN is usually too narrow, so it needn't be nearer the real one than the gap without."], "caution": "Some of these results are doubtful; see the notes after them.", "structure": {"cell": {"a": 10.331, "b": 9.929, "c": 5.688, "beta": 109.84}, "sites": [["Li", "4e", 0, 0.23, 0.25], ["Bi", "4e", 0, 0.8786, 0.25], ["Ge", "8f", 0.1929, 0.4173, 0.7109], ["O", "8f", 0.1115, 0.2666, 0.5957], ["O", "8f", 0.1271, 0.0928, 0.1771], ["O", "8f", 0.1418, 0.4611, 0.9694]], "relaxed_in": "r²SCAN", "starting_structure": "a calculated one from the Alexandria database"}, "values": {"sites": {"Li": {"Vzz_1e21_V_per_m2": -0.187, "asymmetry": 0.28, "isotope": "7Li", "quadrupole_coupling_size_MHz": 0.18, "highest_NQR_line_MHz": 0.091}, "Bi": {"Vzz_1e21_V_per_m2": -9.58, "asymmetry": 0.93, "Vzz_axis": "along b", "isotope": "209Bi", "quadrupole_coupling_size_MHz": 97.8, "highest_NQR_line_MHz": 15.1}, "Ge": {"Vzz_1e21_V_per_m2": -5.84, "asymmetry": 0.38, "isotope": "73Ge", "quadrupole_coupling_size_MHz": 27.7, "highest_NQR_line_MHz": 4.56}, "O1": {"Vzz_1e21_V_per_m2": 10.0, "asymmetry": 0.41, "isotope": "17O", "quadrupole_coupling_size_MHz": 6.21, "highest_NQR_line_MHz": 1.81}, "O2": {"Vzz_1e21_V_per_m2": 8.47, "asymmetry": 0.35, "isotope": "17O", "quadrupole_coupling_size_MHz": 5.25, "highest_NQR_line_MHz": 1.54}, "O3": {"Vzz_1e21_V_per_m2": 12.6, "asymmetry": 0.41, "isotope": "17O", "quadrupole_coupling_size_MHz": 7.78, "highest_NQR_line_MHz": 2.26}}}, "ground_state": {"method": "r²SCAN", "program": "dft", "energy_above_hull_meV_per_atom": 63, "magnetic_order": "none"}, "notes_on_the_results": {"notes": ["By Löwdin's projections, Bi's p orbital along the axis of Vzz holds 0.52 electrons, and the two across it 0.50 each on average. These counts move charge from anions to cations, so they compare only between sites with like neighbours, and to about 0.03 electron. In our tests an imbalance of under 0.2 electron followed the gradient poorly.", "Where the asymmetry is near 1, Vzz's sign and axis say little.", "The remaining notes are on the crystal's structure and ground state.", "Without spin–orbit coupling, a wide gap in r²SCAN of an oxide of Bi is typically within about 10% of the measured edge of absorption."]}, "run_times": {"this_property": ["r²SCAN single point with electric field gradients (20 atoms, 144 k-points, 800 eV cutoff): 43 s on 16 vCPUs (Intel Xeon).", "r²SCAN single point (20 atoms, 144 k-points): 22 s on 16 vCPUs (Intel Xeon).", "Together these used 17 vCPU-minutes."]}}